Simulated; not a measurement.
{"formula": "RuIn3", "space_group": "P4_2/mnm", "property": "Seebeck coefficient against doping and temperature", "of": {"carriers": "holes"}, "method": {"name": "Boltzmann equation at a constant relaxation time, on HSE06's bands with spin–orbit coupling, as our own script fitted them to its levels and r²SCAN's", "program": "The DFT code and BoltzTraP2 26.3.1", "known_error": "In our tests on 16 doped crystals with gaps under 1 eV in r²SCAN, it missed 66 measured coefficients by 20 μV/K in the median, and nine in ten by under 70."}, "notes": ["BoltzTraP2 interpolated the bands from 217 k-points that symmetry leaves distinct, and misses further points near the edges by about 2 meV.", "In an intermetallic compound of a transition metal, HSE06 can make the gap far too wide.", "The undoped values hang on the gap, and the coefficient above all on the assumption that electrons and holes have the same relaxation time. At 300 K they hold only for a perfect crystal, since a real one's defects can outnumber so few carriers. At 300 K the coefficient can be tens of μV/K off, since the sums count no state over 18 kT from the Fermi level.", "Each mass is that of one parabolic band with as many holes and the same conductivity or Seebeck coefficient. Those are of the holes alone, and count the undoped crystal's own among them.", "The values without an axis are for grains of all orientations side by side.", "While one sign of carrier conducts, the coefficient depends on how the relaxation time changes with energy, and not on its length. The second set of values has scattering in proportion to the density of states, which in doped crystals missed measurements by more, nearly always falling short, and sometimes had the wrong sign.", "Doping only moves the Fermi level in the static crystal's bands, which is crude at 10²¹ per cm³. Phonon drag and polarons are left out, and whether the crystal can be so doped or so heated isn't calculated.", "The remaining notes are on the crystal's structure and ground state.", "In an intermetallic compound, boride, carbide or silicide of a transition metal, the gap in r²SCAN can be too wide as well as too narrow."], "structure": {"cell": {"a": 7.023, "c": 7.298}, "sites": [["Ru", "4f", 0.1561, 0.1561, 0], ["In", "4c", 0, 0.5, 0], ["In", "8j", 0.3449, 0.3449, 0.2636]], "relaxed_in": "r²SCAN", "starting_structure": "a calculated one from the Materials Project"}, "values": {"net_doping_per_cm3": [1e+18, 1e+19, 1e+20, 1e+21], "seebeck_coefficient_microvolt_per_K": {"300 K": [484, 290, 119, 50], "600 K": [487, 392, 209, 92], "900 K": [268, 344, 273, 125]}, "seebeck_coefficient_with_scattering_by_density_of_states_microvolt_per_K": {"300 K": [427, 232, 68, -5], "600 K": [457, 319, 135, 10], "900 K": [300, 310, 187, 35]}, "seebeck_coefficient_by_axis_microvolt_per_K": {"a": {"300 K": [478, 283, 111, 61], "600 K": [479, 392, 213, 111], "900 K": [263, 348, 289, 147]}, "c": {"300 K": [491, 296, 127, 39], "600 K": [495, 391, 205, 70], "900 K": [273, 339, 258, 99]}}, "conductivity_over_relaxation_time_1e18_per_ohm_m_s": {"300 K": [0.072, 0.71, 6.2, 39], "600 K": [0.077, 0.57, 5.2, 36], "900 K": [0.52, 0.74, 4.3, 32]}, "conductivity_over_relaxation_time_by_axis_1e18_per_ohm_m_s": {"a": {"300 K": [0.054, 0.53, 4.4, 30], "600 K": [0.056, 0.41, 3.7, 29], "900 K": [0.39, 0.55, 3.2, 27]}, "c": {"300 K": [0.11, 1.1, 9.9, 58], "600 K": [0.12, 0.88, 8.2, 52], "900 K": [0.77, 1.1, 6.5, 43]}}, "undoped_seebeck_coefficient_microvolt_per_K": {"300 K": 428, "600 K": 324, "900 K": 254}, "undoped_seebeck_coefficient_with_scattering_by_density_of_states_microvolt_per_K": {"300 K": 566, "600 K": 403, "900 K": 297}, "undoped_seebeck_coefficient_by_axis_microvolt_per_K": {"a": {"300 K": 426, "600 K": 298, "900 K": 248}, "c": {"300 K": 430, "600 K": 350, "900 K": 261}}, "undoped_conductivity_over_relaxation_time_1e18_per_ohm_m_s": {"300 K": 6.6e-05, "600 K": 0.044, "900 K": 0.5}, "undoped_conductivity_over_relaxation_time_by_axis_1e18_per_ohm_m_s": {"a": {"300 K": 5e-05, "600 K": 0.032, "900 K": 0.38}, "c": {"300 K": 9.9e-05, "600 K": 0.067, "900 K": 0.74}}, "undoped_carriers_of_each_sign_per_cm3": {"300 K": 640000000000000.0, "600 K": 5.9e+17, "900 K": 8.7e+18}, "fermi_level_below_the_valence_band_top_eV": {"300 K": [-0.09, -0.02, 0.06, 0.26], "600 K": [-0.22, -0.11, 0.02, 0.23], "900 K": [-0.24, -0.2, -0.04, 0.2]}, "conductivity_mass_in_electron_masses": {"300 K": [0.39, 0.4, 0.45, 0.72], "600 K": [0.5, 0.5, 0.54, 0.77], "900 K": [0.63, 0.63, 0.66, 0.88]}, "seebeck_mass_in_electron_masses": {"300 K": [0.93, 0.94, 0.96, 1.7], "600 K": [1.1, 1.1, 1.1, 1.6], "900 K": [1.3, 1.3, 1.3, 1.6]}, "highest_power_factor_over_relaxation_time_1e10_W_per_m_K2_s": {"300 K": 9.9, "600 K": 31, "900 K": 51}, "doping_at_that_power_factor_per_cm3": {"300 K": 1e+21, "600 K": 1e+21, "900 K": 8e+20}, "seebeck_coefficient_at_that_power_factor_microvolt_per_K": {"300 K": 50, "600 K": 92, "900 K": 138}, "with_a_coefficient_of_at_least_100_microvolt_per_K": {"highest_power_factor_over_relaxation_time_1e10_W_per_m_K2_s": {"300 K": 9.1, "600 K": 30}, "doping_at_that_power_factor_per_cm3": {"300 K": 7e+19, "600 K": 8e+20}, "seebeck_coefficient_at_that_power_factor_microvolt_per_K": {"300 K": 146, "600 K": 101}}, "gap_of_these_bands_eV": 0.56}, "ground_state": {"method": "r²SCAN", "program": "dft", "energy_above_hull_meV_per_atom": 0, "magnetic_order": "none"}, "notes_on_the_results": {"notes": ["The bands are r²SCAN's, corrected by a fit to HSE06's own levels at 48 k-points. Near the edges the fit misses a point that is left out of it by about 10 meV, on average.", "The bands have a gap of 0.56 eV, against a gap of 0.39 eV in r²SCAN with spin–orbit coupling.", "Within 0.3 eV of their top, the valence bands have maxima at a point near k = (0.45, 0.42, 0.5) (one valley), at a point near k = (0.5, 0.38, 0.5) (4 valleys, 0.03 eV lower) and at A (one valley, shared by 2 bands, 0.15 eV lower). Here k is in the reciprocal axes of the conventional cell. Near the conduction band's bottom the fit misses one of HSE06's own levels by 58 meV. Valleys with a barrier of under 15 meV between them count as one.", "The undoped crystal's own electrons and holes change the coefficient by 10 μV/K or more up to 10¹⁸ per cm³ at 600 K and up to 10¹⁹ at 900 K, and the second set's often at heavier doping and lower temperature too. Those values hang on the gap, and on giving electrons and holes the same relaxation time.", "The highest power factor is sought among the dopings of 10¹⁷ to 10²¹ per cm³ that give the coefficient the carriers' own sign, and leave the Fermi level within 0.5 eV of the gap. At 300 and 600 K it is still rising at one of those limits. At 300 and 600 K its coefficient is under 100 μV/K in size, so the carriers' own conduction of heat would leave a poor thermoelectric."]}, "run_times": {"this_property": ["r²SCAN+SOC single point with band energies, 10 runs (16 atoms, 48 k-points): from 16 s (bands at 6 k-points) to 52 s (bands at 48 k-points) on 16 vCPUs (AMD EPYC), summing to 5.0 min.", "Gaussian-process model of a hybrid's correction to the bands, 4 runs: 2 s each on 4 vCPUs (AMD EPYC), summing to 8 s.", "HSE06+SOC single point with band energies, 7 runs (16 atoms, 3×3×3 k-mesh, bands at 6 k-points, light settings): 3.7 to 5.2 min each on 16 vCPUs (AMD EPYC), summing to 31 min.", "BoltzTraP2, band interpolation and Boltzmann transport (16 atoms, 12 bands, 217 irreducible k-points): 7 s on 4 vCPUs (AMD EPYC).", "BoltzTraP2, band interpolation and search for valleys (16 atoms, 12 bands, 217 irreducible k-points): 7 s on 4 vCPUs (AMD EPYC).", "Together these used 9.5 vCPU-hours."]}}